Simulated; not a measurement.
{"formula": "Li2HfO3", "space_group": "C2/c", "property": "point defect", "of": {"defect": "Mn on Hf's site"}, "method": {"name": "DD-RSH-CAM supercell at one k-point, with the atoms held where r²SCAN left them after a search in PBEsol, and corrected for its size", "program": "VASP 6.6.1, with our DFT code for the band gap and the permittivities, and pydefect 0.10.1 for the correction", "known_error": "Only four levels of V to Ni in semiconductors were checked, which were 0.5 eV from measured ones on average and up to 1.2."}, "notes": ["Charges from +3 to −3 were calculated, in a supercell of 96 atoms whose images lie 10.7 Å apart. There, at one mean-value k-point, away from Γ, VASP relaxed 43 defect structures with PBEsol, and then, with r²SCAN, the best at each charge that the defect held. A relaxation stops, often at its first step in the second functional, once it is predicted to gain under 4 meV more in the first or 8 meV in the second, and that gain is counted. One that runs out of steps may have up to 50 meV left. The size correction (after Kumagai and Oba) uses a static permittivity of 19 to 47 by axis.", "Only the nearest neighbours are listed, so longer bonds may be left out.", "The remaining notes are on the crystal's structure and ground state.", "The gap in r²SCAN is typically 20 to 30% too narrow, by our tests."], "caution": "Some of these results are doubtful; see the notes after them.", "structure": {"cell": {"a": 5.363, "b": 8.967, "c": 5.359, "beta": 112.29}, "sites": [["Li", "4e", 0, 0.2407, 0.25], ["Li", "4e", 0, 0.9249, 0.25], ["Hf", "4e", 0, 0.5913, 0.25], ["O", "4c", 0.25, 0.25, 0], ["O", "8f", 0.2298, 0.4243, 0.5135]], "relaxed_in": "r²SCAN", "starting_structure": "a calculated one from the Materials Cloud three-dimensional crystals database, as copied in the data set Massive Atomic Diversity"}, "values": {"host_band_gap_eV": 7.67, "stable_charges": null, "transition_levels": [{"charges": "+1/0", "above_valence_band_eV": null, "below_conduction_band_eV": null}, {"charges": "0/-1", "above_valence_band_eV": null, "below_conduction_band_eV": null}, {"charges": "-1/-2", "above_valence_band_eV": null, "below_conduction_band_eV": null}]}, "ground_state": {"method": "r²SCAN", "program": "our DFT code", "energy_above_hull_meV_per_atom": 0, "magnetic_order": "none"}, "notes_on_the_results": {"notes": ["VASP then ran DD-RSH-CAM on eight of the defect's structures and on the perfect cell, with the atoms held. Those are the states that were stable in r²SCAN or might become so, with any other spin that lay lowest in PBEsol but that neither of the two could hold, and the hybrid hasn't tested any other charge. The valence-band top is the perfect cell's highest level, moved by r²SCAN's step from its k-point to the true top, and the gap of 7.7 eV is DD-RSH-CAM's by our DFT code. These values leave out spin–orbit coupling, which narrows the ground state's gap by 0.02 eV. DD-RSH-CAM's share of exact exchange falls from 100% at short range to 27% at long range, which is the inverse of the crystal's electronic permittivity, and is half way between at 0.3 Å. Where a band edge is made of d levels whose shell isn't full, DD-RSH-CAM's gap can be far too wide: by 1 to 3 eV in the monoxides from MnO to NiO (Liu et al., 2020, J. Phys.: Condens. Matter 32, 015502). In our tests it is 0.7 eV too wide in TiO₂, whose shell is empty, and in LiCoO₂, whose cobalt has no moment, it is 6.5 eV where HSE06 gives 4.2.", "The study in r²SCAN has these doubts. At a charge of +3, but for the move of the valence-band top to HSE06's, holes are bound hardly more deeply than in the perfect crystal, if at all, and may lie on the host. So that charge isn't counted. The charge +2 misses being stable by 0.40 eV. But its hole is taken to move with the valence-band top from r²SCAN to HSE06, which adds 0.75 eV, while those at +3 aren't, in much the same structure. So it may be stable, and its energy and levels aren't settled. Whether a charge more positive than +1 is stable isn't known, since that turns on an energy that this method can't give. The hybrid ran only on its structures, so a level beside a charge of +3 isn't settled here either.", "As the Fermi level rises through the gap, the defect's charge seems to go from +1 to 0, then −1, then −2. (+1/0) isn't settled, and came out 1.04 eV above the valence-band top and 6.64 eV below the conduction-band bottom. (0/−1) isn't settled, and came out 2.78 eV above the valence-band top and 4.89 eV below the conduction-band bottom. (−1/−2) isn't settled, and came out 4.09 eV above the valence-band top and 3.59 eV below the conduction-band bottom.", "Counting from the valence-band top, the study from r²SCAN's energies, in HSE06's gap of 6.0 eV, has (+3/+1) at 0.14 eV; (+1/0) at 0.68 eV; (0/−1) at 3.23 eV; (−1/−2) at 3.95 eV. That puts (+3/+1) 5.87 eV, (+1/0) 5.33 eV, (0/−1) 2.78 eV and (−1/−2) 2.06 eV below HSE06's conduction-band bottom. Not all of that study's levels are settled.", "At a charge of +1, with two unpaired electrons and 69% of the atoms' spin on one Mn, it has 6 O at 1.84 to 2.01 Å, where Hf had 6 O at 2.06 to 2.11 Å. At a charge of 0, with three unpaired electrons and 88% of the atoms' spin on one Mn, it has 6 O at 1.91 to 1.98 Å, where Hf had 6 O at 2.06 to 2.11 Å. At a charge of −1, with four unpaired electrons and 96% of the atoms' spin on one Mn, it has 6 O at 1.91 to 2.14 Å, where Hf had 6 O at 2.06 to 2.11 Å. At a charge of −2, with five unpaired electrons and 95% of the atoms' spin on one Mn, it has 6 O at 2.10 to 2.21 Å, where Hf had 6 O at 2.06 to 2.11 Å.", "At a charge of +1, DD-RSH-CAM leaves a force of 2.1 eV/Å, net of any in the perfect cell, on an atom, so that state might gain up to some tenths of an eV by relaxing.", "At a charge of +1 at least one starting structure didn't settle, or rearranged the whole cell, and is left out. Where Mn has a partly filled d or f shell, its levels are less sure, since its structures and spins come from semilocal functionals, and a hybrid too can misplace such a shell. At a charge of +3 a state with two unpaired electrons lay lowest in PBEsol, but had some of its charge in a band. So the one that was kept, with no unpaired electrons, may be an excited state, and that charge more stable than it seems. At a charge of +1 the host's own atoms have taken moments in the hybrid, which the runs without spin lack. That can make it far too stable, so these levels and energies can't be trusted. Not every starting structure settled in the search for a distortion that traps an electron at a charge of +3, so a lower state at a charge of +2 may have been missed.", "These further numbers aren't settled. Another state at a charge of +3 isn't counted, since a carrier is held only weakly or loosely, and a distortion that wasn't calculated might trap it. If it is counted, then by DD-RSH-CAM's own states, at +3, +2, +1, 0, −1, −2 and −3, (+3/+1) lies 0.56 eV above the valence-band top. The energy of so spread a hole depends on the cell. At its one k-point, the perfect crystal's highest filled level lies 0.11 eV below the valence-band top, and the hole gains up to 0.48 eV by exchange with itself."]}, "run_times": {"this_property": ["Our DFT code, r²SCAN DFPT permittivity and Born charges with their ground state (12 atoms, 84 k-points, further k-points of its own for the field's response): 10 s on 16 vCPUs (AMD EPYC).", "Our DFT code, RPA@r²SCAN dielectric matrix at one q-point with its ground state (12 atoms, 5 k-points, 1,070 empty bands, 150 eV screening cutoff): 19 s on 16 vCPUs (Intel Xeon).", "Our DFT code, DD-RSH-CAM single point (12 atoms, 60 k-points): 40 s on 16 vCPUs (Intel Xeon).", "Our DFT code, DD-RSH-CAM's screened stand-in single point with band energies (12 atoms, 60 k-points, bands at 3 k-points): 65 s on 16 vCPUs (Intel Xeon).", "Our DFT code, r²SCAN single point (12 atoms, 84 k-points): 6 s on 4 vCPUs (Intel Xeon 6975P-C).", "Our DFT code, HSE06 single point with band energies (12 atoms, 60 k-points, bands at 3 k-points): 42 s on 16 vCPUs (Intel Xeon).", "Our DFT code, r²SCAN single point with band energies (12 atoms, 180 k-points, bands at 4 k-points): 26 s on 4 vCPUs (Intel Xeon 6975P-C).", "Our DFT code, r²SCAN DFPT Γ-point phonons, permittivity and Born charges with their ground state (12 atoms, 84 k-points, further k-points of its own for the field's response): 33 s on 4 vCPUs (AMD EPYC 9R45).", "pydefect, finite-size charge corrections, 56 runs: 2 to 6 s each on 4 vCPUs, summing to 2.4 min.", "Its runs, timed or not, include those on the perfect crystal, and the semilocal search for the defect's structures."]}}